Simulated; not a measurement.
{"formula": "KLaGeSe4", "space_group": "P2_1", "property": "spin–orbit splittings at the band edges", "method": {"name": "r²SCAN with spin–orbit coupling", "program": "dft", "known_error": "In our tests on 11 semiconductors with no atom heavier than tellurium, r²SCAN's split-off energies were typically 5% under the measured ones (in Carrier and Wei, arXiv:cond-mat/0403409), while its gaps are usually too narrow, and its spin splittings have had only one test against measurement (Sakano et al., arXiv:1205.3005)."}, "notes": ["The bands, and so the gap, were made self-consistent with spin–orbit coupling, with no atom moved.", "Coordinates of k are in the reciprocal axes of the conventional cell.", "The remaining notes are on the crystal's structure and ground state.", "The gap in r²SCAN+rVV10 is typically 20 to 30% too narrow, by our tests."], "structure": {"cell": {"a": 6.903, "b": 7.039, "c": 8.914, "beta": 107.88}, "sites": [["K", "2a", 0.2432, 0, 0.4375], ["La", "2a", 0.2673, 0.0075, 0.9447], ["Ge", "2a", 0.2837, 0.4773, 0.1867], ["Se", "2a", 0.0844, 0.4312, 0.9218], ["Se", "2a", 0.0863, 0.4733, 0.3558], ["Se", "2a", 0.4707, 0.7332, 0.7632], ["Se", "2a", 0.4889, 0.7506, 0.2236]], "relaxed_in": "r²SCAN+rVV10", "starting_structure": "a calculated one from the Materials Project"}, "values": {"r²SCAN_gap_without_the_coupling_eV": 2.03, "r²SCAN_gap_with_the_coupling_eV": 1.97, "valence_top_at": "near k = (0.04, 0, 0)", "conduction_bottom_at": "zone-boundary point k = (0.5, 0, 0)", "valence_spin_splitting_meV": 15, "valence_spin_splitting_coefficient_α_eV_Å": 0.2, "conduction_spin_splitting_meV": 0, "conduction_spin_splitting_coefficient_α_eV_Å": "under 0.05"}, "ground_state": {"method": "r²SCAN+rVV10", "program": "dft", "energy_above_hull_meV_per_atom": 0, "magnetic_order": "none"}, "notes_on_the_results": {"notes": ["Without the coupling, neither edge is a threefold level that lies clear of the other bands, so no split-off energy is given.", "Spins at the valence edge: the band's two branches lie 15 meV apart. The edge lies 0.040 Å⁻¹ from Γ, where time reversal makes them meet, and 3.3 meV higher than the band there. Near Γ they part by 2αk, with a linear coefficient α of 0.20 eV Å along [1 0 0] and next to nothing across it. The spins keep mostly to one axis, roughly along [1 0 2]. Their component along it makes up 98% of their squared length, with each direction of k weighted by its splitting squared. Rashba's pattern makes up 61% of the spins' squared length, with the same weights.", "Spins at the conduction edge: the band's two branches lie within 1 meV of each other. Near the zone-boundary point k = (0.5, 0, 0) they have no splitting that is linear in k, or one with a coefficient under 0.05 eV Å. The fit gives about 0.033, which is too small to be resolved here."]}, "run_times": {"this_property": ["r²SCAN single point, 2 runs (14 atoms): 20 s (24 k-points) and 41 s (96 k-points) on 4 vCPUs (AMD EPYC).", "r²SCAN single point with band energies, 2 runs (14 atoms, 24 k-points): 12 s (bands at 32 k-points) and 24 s (bands at 76 k-points) on 16 vCPUs (AMD EPYC).", "r²SCAN single point with band energies (14 atoms, 24 k-points, bands at 11 k-points): 29 s on 4 vCPUs (AMD EPYC).", "r²SCAN+SOC single point with band energies (14 atoms, 24 k-points, with a search for the band edges over many further k-points): 90 s on 16 vCPUs (AMD EPYC).", "Together these used 40 vCPU-minutes."]}}